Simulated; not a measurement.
{"formula": "ZnS", "space_group": "P6_3mc", "property": "point defect", "of": {"defect": "P on S's site", "site": ["S", "2b", "1/3", "2/3", 0.8751]}, "method": {"name": "HSE06 supercell at one k-point, with the atoms held where r²SCAN left them after a search in PBEsol, and corrected for its size", "program": "VASP 6.6.1, with our DFT code for the band gap and the permittivities, and pydefect 0.10.1 for the correction", "known_error": "Only two deep acceptors' levels were checked, which were 0.06 and 0.13 eV deeper than measured; it binds localised holes less deeply than our study in r²SCAN, by up to 2 eV in the widest gaps."}, "notes": ["Only the nearest neighbours are listed, so longer bonds may be left out.", "The remaining notes are on the crystal's structure and ground state.", "The gap in r²SCAN is typically 20 to 30% too narrow, by our tests."], "caution": "Some of these results are doubtful; see the notes after them.", "values": {"host_band_gap_eV": 3.38, "stable_charges": [1, 0, -1], "transition_levels": [{"charges": "+1/0", "above_valence_band_eV": 0.53, "below_conduction_band_eV": 2.86}, {"charges": "0/-1", "above_valence_band_eV": 0.94, "below_conduction_band_eV": 2.44}]}, "measured": ["Measured on ZnS (phase not stated): defect level above the valence band 550 meV (for P, acceptor).", "Measured on ZnS (phase not stated): defect level above the valence band 550 meV, or 0.55 eV (for P, acceptor)."], "structure": {"cell": {"a": 3.811, "c": 31.137}, "sites": [["Zn", "2a", 0, 0, 0], ["Zn", "2a", 0, 0, 0.2002], ["Zn", "2b", "1/3", "2/3", 0.1001], ["Zn", "2b", "1/3", "2/3", 0.4001], ["Zn", "2b", "1/3", "2/3", 0.8001], ["S", "2a", 0, 0, 0.0749], ["S", "2a", 0, 0, 0.2751], ["S", "2b", "1/3", "2/3", 0.1752], ["S", "2b", "1/3", "2/3", 0.475], ["S", "2b", "1/3", "2/3", 0.8751]], "relaxed_in": "r²SCAN", "starting_structure": "a measured one from the Crystallography Open Database"}, "ground_state": {"method": "r²SCAN", "program": "our DFT code", "energy_above_hull_meV_per_atom": 0, "magnetic_order": "none"}, "notes_on_the_results": {"notes": ["Charges from +1 to −1 were calculated, in a supercell of 180 atoms whose images lie 11.4 Å apart. There, at one mean-value k-point, away from Γ, VASP relaxed twelve defect structures with PBEsol, and then, with r²SCAN, the best at each charge that the defect held. A relaxation stops, often at its first step in the second functional, once it is predicted to gain under 4 meV more in the first or 8 meV in the second, and that gain is counted. One that runs out of steps may have up to 50 meV left. The size correction (after Kumagai and Oba) uses a static permittivity of 8.5 to 8.6 by axis. Of three sites it is on the one that is lowest at a charge of −1, by 0.00 and 0.02 eV in PBEsol. Its other charges were started only there, and on another site its levels may differ. Of the five sites that S has, only three were calculated.", "VASP then ran HSE06 on four of the defect's structures and on the perfect cell, with the atoms held. Those are the states that were stable in r²SCAN or might become so, and the hybrid hasn't tested any other charge. The valence-band top is the perfect cell's highest level, moved by r²SCAN's step from its k-point to the true top, and the gap of 3.4 eV is HSE06's by our DFT code.", "As the Fermi level rises through the gap, the defect's charge goes from +1 to 0, then −1. (+1/0) lies 0.53 eV above the valence-band top and 2.86 eV below the conduction-band bottom. (0/−1) lies 0.94 eV above the valence-band top and 2.44 eV below the conduction-band bottom.", "Counting from the valence-band top, the study from r²SCAN's energies, in the same gap, has (+1/0) unsettled at 0.20 eV; (0/−1) at 1.13 eV. That study's energy at a charge of 0 isn't plain r²SCAN's, whose self-interaction tends to spread a carrier. The trapped hole's energy is taken from its orbital, as calculated in the same structure without that carrier.", "At a charge of −1, it has 4 Zn at 2.26 Å, where S had 4 Zn at 2.33 Å. At a charge of 0, with one unpaired electron and 41% of the atoms' spin on one P, it has 4 Zn at 2.29 to 2.40 Å, where S had 4 Zn at 2.33 Å. At a charge of +1, it has 1 S at 2.24 Å and 3 Zn at 2.29 to 2.33 Å, where S had 4 Zn at 2.33 Å (of which 1 Zn is now 3.28 Å away), and lies 0.7 Å off the site, and one S atom has moved 0.9 Å towards the defect's site.", "With self-interaction taken out, the study in r²SCAN traps a hole 1.13 eV from the valence-band top, at a charge of 0. Methods can differ by half an eV or more on such a carrier, even on one structure.", "HSE06 often makes so wide a gap too narrow, by a few tenths of an eV or, in the widest, by over 2 eV, so levels may lie further from one edge or both than is given, and one just inside the true gap may be missed.", "Another form of this crystal is 1 meV per atom lower, so this one may be unstable to a distortion that this supercell can't hold."]}, "run_times": {"this_property": ["Our DFT code, r²SCAN single point (20 atoms, 36 k-points): 9 s on 4 vCPUs (AMD EPYC).", "Our DFT code, HSE06 single point (20 atoms, 36 k-points): 36 s on 16 vCPUs (AMD EPYC).", "Our DFT code, r²SCAN single point with band energies (20 atoms, 64 k-points, bands at 4 k-points): 15 s on 4 vCPUs (AMD EPYC).", "Our DFT code, r²SCAN DFPT Γ-point phonons, permittivity and Born charges with their ground state (20 atoms, 49 k-points, further k-points of its own for the field's response): 92 s on 16 vCPUs (AMD EPYC).", "pydefect, finite-size charge corrections, 18 runs: 2 to 5 s each on 4 vCPUs, summing to 63 s.", "Its runs, timed or not, include those on the perfect crystal, and the semilocal search for the defect's structures."]}}